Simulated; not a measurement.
{"formula": "KCuHfS3", "space_group": "Cmcm", "property": "Seebeck coefficient against doping and temperature", "of": {"carriers": "electrons"}, "method": {"name": "Boltzmann equation at a constant relaxation time, on HSE06's bands with spin–orbit coupling, as our own script fitted them to its levels and r²SCAN's", "program": "The DFT code and BoltzTraP2 26.3.1", "known_error": "In our tests on 16 doped crystals with gaps under 1 eV in r²SCAN, it missed 66 measured coefficients by 20 μV/K in the median, and nine in ten by under 70. Our checks add no k-points between the lines that a note describes, so a value can occasionally be off by several times what they show, above all where many bands cross near an edge, as in a supercell."}, "notes": ["Each mass is that of one parabolic band with as many electrons and the same conductivity or Seebeck coefficient.", "While one sign of carrier conducts, the coefficient depends on how the relaxation time changes with energy, and not on its length. The second set of values has scattering in proportion to the density of states, which in doped crystals missed measurements by more, nearly always falling short, and sometimes had the wrong sign.", "The highest power factor is sought among the dopings of 10¹⁷ to 10²¹ per cm³ that give the coefficient the carriers' own sign, and leave the Fermi level within 0.5 eV of the gap.", "Doping only moves the Fermi level in the static crystal's bands, which is crude at 10²¹ per cm³. Phonon drag and polarons are left out, and whether the crystal can be so doped or so heated isn't calculated.", "The remaining notes are on the crystal's structure and ground state.", "r²SCAN puts Cu's and Ag's filled d levels too high, so such a compound's gap is typically 0.6 to 1.1 eV too narrow, and can close."], "caution": "Some of these results are doubtful; see the notes after them.", "values": {"net_doping_per_cm3": [1e+18, 1e+19, 1e+20, 1e+21], "seebeck_coefficient_microvolt_per_K": {"300 K": [-571, -375, -194, -59], "600 K": [-666, -468, -274, -94], "900 K": [-707, -509, -311, -118]}, "seebeck_coefficient_with_scattering_by_density_of_states_microvolt_per_K": {"300 K": [-484, -290, -132, -59], "600 K": [-615, -418, -233, -104], "900 K": [-683, -485, -293, -124]}, "seebeck_coefficient_by_axis_microvolt_per_K": {"a": {"300 K": [-577, -381, -199, -61], "600 K": [-671, -473, -278, -96], "900 K": [-710, -512, -314, -118]}, "b": {"300 K": [-475, -278, null, null], "600 K": [null, null, null, null], "900 K": [null, null, null, null]}, "c": {"300 K": [-540, -344, -162, 3], "600 K": [-613, -415, -219, -31], "900 K": [-657, -459, -263, -100]}}, "conductivity_over_relaxation_time_1e18_per_ohm_m_s": {"300 K": [0.042, 0.42, 4.0, 36], "600 K": [0.038, 0.38, 3.8, 35], "900 K": [0.036, 0.36, 3.6, 34]}, "conductivity_over_relaxation_time_by_axis_1e18_per_ohm_m_s": {"a": {"300 K": [0.11, 1.1, 11, 100], "600 K": [0.11, 1.1, 11, 100], "900 K": [0.1, 1.0, 10, 99]}, "b": {"300 K": [0.0036, 0.034, null, null], "600 K": [null, null, null, null], "900 K": [null, null, null, null]}, "c": {"300 K": [0.0091, 0.089, 0.79, 3.2], "600 K": [0.006, 0.059, 0.55, 2.7], "900 K": [0.0044, 0.044, 0.41, 2.5]}}, "undoped_seebeck_coefficient_microvolt_per_K": {"900 K": -16}, "undoped_seebeck_coefficient_with_scattering_by_density_of_states_microvolt_per_K": {"900 K": 338}, "undoped_seebeck_coefficient_by_axis_microvolt_per_K": {"a": {"900 K": -190}, "b": {"900 K": null}, "c": {"900 K": 842}}, "undoped_conductivity_over_relaxation_time_1e18_per_ohm_m_s": {"900 K": 0.00043}, "undoped_conductivity_over_relaxation_time_by_axis_1e18_per_ohm_m_s": {"a": {"900 K": 0.0011}, "b": {"900 K": null}, "c": {"900 K": 0.00022}}, "undoped_carriers_of_each_sign_per_cm3": {"900 K": 5900000000000000.0}, "fermi_level_above_the_conduction_band_bottom_eV": {"300 K": [-0.1, -0.04, 0.03, 0.18], "600 K": [-0.26, -0.14, -0.02, 0.18], "900 K": [-0.45, -0.27, -0.08, 0.16]}, "conductivity_mass_in_electron_masses": {"300 K": [0.68, 0.68, 0.7, 0.78], "600 K": [0.73, 0.73, 0.74, 0.8], "900 K": [0.77, 0.77, 0.78, 0.83]}, "seebeck_mass_in_electron_masses": {"300 K": [1.8, 1.8, 2.0, 2.0], "600 K": [1.9, 1.9, 1.9, 1.7], "900 K": [1.7, 1.7, 1.7, 1.5]}, "highest_power_factor_over_relaxation_time_1e10_W_per_m_K2_s": {"300 K": 17, "600 K": 39, "900 K": 54}, "doping_at_that_power_factor_per_cm3": {"300 K": 2e+20, "600 K": 4e+20, "900 K": 5e+20}, "seebeck_coefficient_at_that_power_factor_microvolt_per_K": {"300 K": -136, "600 K": -158, "900 K": -172}, "gap_of_these_bands_eV": 1.64}, "structure": {"cell": {"a": 3.724, "b": 14.103, "c": 9.748}, "sites": [["K", "4c", 0, 0.2556, 0.25], ["Cu", "4c", 0, 0.5358, 0.25], ["Hf", "4a", 0, 0, 0], ["S", "4c", 0, 0.9378, 0.25], ["S", "8f", 0, 0.3794, 0.5517]], "relaxed_in": "r²SCAN", "starting_structure": "a calculated one from the Materials Project"}, "ground_state": {"method": "r²SCAN", "program": "dft", "energy_above_hull_meV_per_atom": 0, "magnetic_order": "none"}, "notes_on_the_results": {"notes": ["The bands are r²SCAN's, corrected by a fit to HSE06's own levels at 39 k-points. Near the edges the fit misses a point that is left out of it by about 3 meV, on average.", "The bands have a gap of 1.64 eV, against a gap of 0.98 eV in r²SCAN with spin–orbit coupling.", "Within 0.3 eV of their bottom, the conduction bands have minima at the zone-boundary point k = (0, 1, 0) (one valley). Here k is in the reciprocal axes of the conventional cell. Valleys with a barrier of under 15 meV between them count as one. Where two bands cross, the interpolation can make the crossing look like a valley.", "The sums count the calculated bands' states within 1.2 eV of the band edges, with BoltzTraP2's limit on the Fermi function's argument (fd._FD_XMAX) set to 60. For the second set, our script finds the mean squared velocity at each energy in bins of 0.005 meV, on up to eight randomly shifted k-meshes.", "BoltzTraP2 interpolated the bands from 808 k-points that symmetry leaves distinct, and misses further points near the edges by about 1 meV. The crystal's lattice planes lie up to 9.7 Å apart, so each k-point near a band edge was put on a line of 16 across the zone, at right angles to those planes. As a check, the sums were repeated with lines of half as many, and with a Fourier series that is smoother from one line to the next, each time with other random shifts. That changes the given tables of Seebeck coefficients and conductivities by 3% or less, with a coefficient's size taken as at least 86 μV/K and at most 500. The values along an axis are null wherever it conducts under 2% as well as the best, since the fit's errors of a few meV can exceed the bands' own dispersion along it.", "The undoped values hang on the gap, and the coefficient above all on the assumption that electrons and holes have the same relaxation time. At 900 K the two sets disagree even in its sign, so the bands alone don't settle it. At 900 K they hold only for a perfect crystal, since a real one's defects can outnumber so few carriers. At 300 and 600 K so few carriers cross the gap that they aren't given.", "The values without an axis are for grains of all orientations side by side. It can conduct under 5% as well along b and along c as it does at best, so the coefficient there is of little use."]}, "run_times": {"this_property": ["r²SCAN+SOC single point with band energies, 7 runs (12 atoms, 80 k-points): from 12 s (bands at 13 k-points) to 38 s (bands at 37 k-points) on 16 vCPUs, summing to 2.8 min.", "Gaussian-process model of a hybrid's correction to the bands, 3 runs: 1 s each on 4 vCPUs (AMD EPYC), summing to 3 s.", "HSE06+SOC single point with band energies, 3 runs (12 atoms, 20 k-points, light settings): from 1.9 min (bands at 12 k-points) to 2.2 min (bands at 9 k-points) on 16 vCPUs (Intel Xeon), summing to 6.0 min.", "r²SCAN+SOC single point with band energies, 6 runs (12 atoms, 80 k-points): from 87 s (bands at 92 k-points) to 3.4 min (bands at 93 k-points) on 16 vCPUs (Intel Xeon), summing to 13 min.", "BoltzTraP2, band interpolation and Boltzmann transport, 3 runs (12 atoms, 9 bands): from 12 s to 16 s (both of those: 808 irreducible k-points) on 4 vCPUs (Intel Xeon), summing to 42 s.", "BoltzTraP2, band interpolation and search for valleys (12 atoms, 9 bands, 259 irreducible k-points): 3 s on 4 vCPUs (Intel Xeon).", "Together these used 5.8 vCPU-hours."]}}